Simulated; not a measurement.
{"formula": "MgB2S4", "space_group": "P2_1/c", "property": "electric field gradients and quadrupole couplings", "method": {"name": "r²SCAN", "program": "dft", "known_error": "In our tests on 74 crystals, 83 quadrupole couplings of various elements lay typically 10% from the measured ones, and within 25% four times in five, though small ones can be far off."}, "notes": ["The gradients are for atoms at rest. Vzz is the tensor's principal value of largest size. A coupling is the size of eQVzz/h, for the isotope's tabulated quadrupole moment Q (Stone, IAEA, INDC(NDS)-0833, 2021). A site's number counts its element's sites in the structure's order.", "The remaining notes are on the crystal's structure and ground state.", "The gap in r²SCAN is typically 20 to 30% too narrow, by our tests."], "caution": "The crystal's structure or ground state is in some doubt; see the notes after the results.", "structure": {"cell": {"a": 6.071, "b": 14.557, "c": 6.133, "beta": 112.87}, "sites": [["Mg", "4e", 0.051, 0.1564, 0.2606], ["B", "4e", 0.45, 0.7275, 0.8793], ["B", "4e", 0.423, 0.0782, 0.888], ["S", "4e", 0.2448, 0.7413, 0.054], ["S", "4e", 0.266, 0.5341, 0.4045], ["S", "4e", 0.2954, 0.1833, 0.9978], ["S", "4e", 0.5769, 0.6058, 0.9168]], "relaxed_in": "r²SCAN", "starting_structure": "a guess, made by putting other elements into another crystal's structure, and relaxing or resizing it with learned potentials"}, "values": {"sites": {"Mg": {"Vzz_1e21_V_per_m2": -1.83, "asymmetry": 0.71, "isotope": "25Mg", "quadrupole_coupling_size_MHz": 8.81, "highest_NQR_line_MHz": 2.44}, "B1": {"Vzz_1e21_V_per_m2": -0.44, "asymmetry": 0.15, "Vzz_axis": "at 14° to its shortest bond (to S)", "isotope": "11B", "quadrupole_coupling_size_MHz": 0.428, "highest_NQR_line_MHz": 0.215}, "B2": {"Vzz_1e21_V_per_m2": -0.25, "asymmetry": 0.21, "Vzz_axis": "at 24° to its shortest bond (to S)", "isotope": "11B", "quadrupole_coupling_size_MHz": 0.242, "highest_NQR_line_MHz": 0.122}, "S1": {"Vzz_1e21_V_per_m2": -12.6, "asymmetry": 0.74, "isotope": "33S", "quadrupole_coupling_size_MHz": 21.2, "highest_NQR_line_MHz": 11.5}, "S2": {"Vzz_1e21_V_per_m2": -16.1, "asymmetry": 0.49, "isotope": "33S", "quadrupole_coupling_size_MHz": 27.0, "highest_NQR_line_MHz": 14.0}, "S3": {"Vzz_1e21_V_per_m2": -11.9, "asymmetry": 0.71, "isotope": "33S", "quadrupole_coupling_size_MHz": 19.9, "highest_NQR_line_MHz": 10.7}, "S4": {"Vzz_1e21_V_per_m2": -12.9, "asymmetry": 0.72, "isotope": "33S", "quadrupole_coupling_size_MHz": 21.7, "highest_NQR_line_MHz": 11.8}}}, "ground_state": {"method": "r²SCAN", "program": "dft", "energy_above_hull_meV_per_atom": 61, "magnetic_order": "none"}, "notes_on_the_results": {"notes": ["By Löwdin's projections, B1's p orbital along the axis of Vzz holds 0.80 electrons, and the two across it 0.76 each on average; B2's p orbital along the axis of Vzz holds 0.77 electrons, and the two across it 0.76 each on average. These counts move charge from anions to cations, so they compare only between sites with like neighbours, and to about 0.03 electron. In our tests an imbalance of under 0.2 electron followed the gradient poorly.", "The remaining notes are on the crystal's structure and ground state.", "The crystal's relaxation moved far from the starting structure."]}, "run_times": {"this_property": ["r²SCAN single point with electric field gradients (28 atoms, 96 k-points): 9 s on 16 vCPUs (AMD EPYC).", "r²SCAN single point (28 atoms, 96 k-points): 17 s on 16 vCPUs (AMD EPYC).", "Together these used 6.9 vCPU-minutes."]}}